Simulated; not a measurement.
{"formula": "MgZrCuAu", "space_group": "F-43m", "property": "optical response and colour of a metal", "method": {"name": "r²SCAN", "program": "dft", "known_error": "In our tests on 21 metals, its reflectance near 633 nm missed the measured one by 4 percentage points in the median, but by 19 to 28 in copper, TiN and AuAl₂, and in an earlier test by 38 in VN."}, "notes": ["The spectrum is that of independent particles, without local fields or spin–orbit coupling. The free electrons' damping isn't calculated, but taken as 0.1 eV. The transitions between bands are smeared by 0.1 eV, and their lifetimes, which would smooth peaks and dips, are left out.", "A reflectance is a flat surface's at normal incidence, and the colour is that of its mirror reflection in daylight. They and ε are means over polarisations. The film is free-standing and has that mean ε, and the sunlight is AM1.5G. The sphere is far smaller than the wavelength, and a value for a range is a mean over photon energy. The dip is the lowest clear local minimum from 390 to 750 nm, and its place is only rough.", "r²SCAN puts the filled d bands of Cu and Au too high, so any transitions from them begin too low, in a true metal by some tenths of an eV.", "The lowest plasmon is taken as the first energy at which ε₁ rises through zero with an ε₂ under 2, or under 5 if that zero is sharp. The strongest peak of energy loss can lie far higher. Over 8 eV ε₁ often grazes zero, so the plasmon can be many eV wide, and another zero could have counted. Its energy hasn't been tested against measurement."], "structure": {"cell": {"a": 6.534}, "sites": [["Mg", "4a", 0, 0, 0], ["Zr", "4b", 0.5, 0.5, 0.5], ["Cu", "4c", 0.25, 0.25, 0.25], ["Au", "4d", 0.75, 0.75, 0.75]], "relaxed_in": "r²SCAN", "starting_structure": "a calculated one from the Open Quantum Materials Database"}, "values": {"unscreened_plasma_energy_of_free_electrons_eV": 4.15, "lowest_plasmon_eV": 13.36, "interband_onset_eV": null, "reflectance_percent": {"450 nm": 39, "550 nm": 50, "633 nm": 46, "650 nm": 48}, "permittivity_at_633_nm": {"ε1": -0.17, "ε2": 12}, "dip_in_reflectance": {"wavelength_nm": 620, "reflectance_percent": 45}, "interband_ε2": {"0.5 eV": 39, "0.75 eV": 48, "1 eV": 35, "1.25 eV": 29, "1.5 eV": 20, "2 eV": 12, "3 eV": 8.6, "5 eV": 9.3}, "plasmonic_quality_−ε1/ε2_at_633_nm": 0.01, "colour_CIELAB": {"L*": 75, "a*": -5, "b*": 9, "C*": 11}, "sunlight_absorbed_by_an_opaque_piece_percent": 45, "daylight_through_a_10_nm_film_percent": 33, "absorption_of_a_small_sphere_in_water_um2_per_um3": {"400 to 700 nm": 22, "700 to 1350 nm": 6.2}, "mean_interband_ε2_from_800_to_2500_nm": 36}, "ground_state": {"method": "r²SCAN", "program": "dft", "energy_above_hull_meV_per_atom": 4, "magnetic_order": "none"}, "notes_on_the_results": {"notes": ["The mean ε₁ first rises through zero at 1.97 eV, but with an ε₂ of 12 that is too damped to count as a plasmon. The lowest zero that is sharp, or has little loss, is the plasmon at 13.36 eV.", "Up to 8 eV, the mean ε₂ of the transitions between bands has local peaks of 51 at 0.7 eV, 14 at 4.3 eV and 8.3 at 7.0 eV. It is already over 1 at 0.3 eV, the lowest energy that is looked at, so no onset is given. A clear window, in which it stays under 1 just above the plasmon, is looked for only where the plasmon lies under 5 eV.", "Between 0.5 and 5 eV, a small sphere of it in water absorbs with its most prominent peak at 3.08 eV, where its cross-section for each volume is 29 μm² per μm³ and ε is 1.7 + 8.2i. By 5 eV that cross-section has risen further, to 58. The sphere's plasmon needs ε₁ near −3.5 and a small ε₂."]}, "run_times": {"this_property": ["r²SCAN single point with independent-particle optics (4 atoms, 1,024 k-points, 58 bands, k·p interpolation between the k-points): 29 s on 4 vCPUs (AMD EPYC)."]}}